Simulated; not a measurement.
{"formula": "Cs3CrH6", "space_group": "Fm-3m", "property": "band gap", "method": {"name": "HSE06, without phonons or spin–orbit coupling", "program": "dft", "known_error": "In our tests on 44 magnetic insulators of 3d metals, HSE06 missed the measured gap, mostly an edge of absorption, by 0.7 eV on average, and was usually too wide."}, "notes": ["Whether the gap is direct is judged in the zone of the magnetic cell, which is twice as large as the crystal's primitive cell and folds its bands.", "HSE06 can open a false gap in a magnetic chalcogenide, pnictide or intermetallic compound of V, Cr, Fe, Co or Ni that is really a metal, or make a real gap far too wide: in one of our tests three times the measured one.", "Excitations within a partly filled d shell can absorb light far below this gap.", "The remaining notes are on the crystal's structure and ground state.", "r²SCAN can choose the wrong magnetic order, or give one to a crystal that really has none."], "structure": {"cell": {"a": 9.239}, "sites": [["Cs", "4a", 0, 0, 0], ["Cs", "8c", 0.25, 0.25, 0.25], ["Cr", "4b", 0.5, 0.5, 0.5], ["H", "24e", 0.3105, 0, 0]], "relaxed_in": "r²SCAN", "starting_structure": "a calculated one from the Alexandria database"}, "values": {"band_gap_eV": 4.41, "gap_type": "direct", "least_direct_gap_eV": 4.41}, "ground_state": {"method": "r²SCAN", "program": "dft", "energy_above_hull_meV_per_atom": 0, "band_gap_eV": 2.93, "magnetic_order": "antiferromagnetic"}, "run_times": {"this_property": ["HSE06 single point with band energies (20 atoms, 25 k-points, bands at 3 k-points, spin-polarised): 32 s on 16 vCPUs (Intel Xeon)."]}}